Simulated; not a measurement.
{"formula": "CaPbBr4", "space_group": "C2/m", "property": "refractive index and optical absorption", "method": {"name": "r²SCAN+rVV10 by independent particles, moved to HSE06's gap, without excitons, local fields, phonons or spin–orbit coupling", "program": "dft", "known_error": "In our tests on 54 crystals with direct gaps over 1.2 eV, it missed the refractive index measured below the gap by 3% on average, while Abbe numbers were about a quarter too high, and absorption near the edge was often only half the measured."}, "notes": ["Local fields would lower the index and the absorption most for light polarised perpendicular to its layers. In our tests on four layered semiconductors, that index less the one within the layers was 0.2 to 0.6 too high, so a large birefringence may be half the real one, and a small one many times too small or of the wrong sign. If p, d or f levels of Pb form a band edge, spin–orbit coupling mixes them, which can shrink the spread between polarisations.", "The onsets share the error of HSE06's gap. In our tests on ten halides of Tl or Pb, HSE06 without spin–orbit coupling missed the measured gap by 0.3 eV on average, either way.", "In our tests on five halides of Tl or Pb, HSE06's gap with the coupling was 0.4 to 1.0 eV narrower than the measured one.", "Coordinates of k are in the reciprocal axes of the conventional cell.", "The remaining notes are on the crystal's structure and ground state.", "Without spin–orbit coupling, the gap in r²SCAN+rVV10 of a halide of Tl or Pb is typically about 10% too narrow.", "With spin–orbit coupling a gap in r²SCAN+rVV10 is usually too narrow, so it needn't be nearer the real one than the gap without."], "caution": "Some of these results are doubtful; see the notes after them.", "structure": {"cell": {"a": 14.531, "b": 4.293, "c": 7.539, "beta": 120.66}, "sites": [["Ca", "2a", 0, 0, 0], ["Pb", "2d", 0, 0.5, 0.5], ["Br", "4i", 0.1301, 0, 0.8106], ["Br", "4i", 0.3736, 0, 0.7198]], "relaxed_in": "r²SCAN+rVV10", "starting_structure": "a calculated one, made by putting other elements into a structure from the Materials Project or the Crystallography Open Database and relaxing it with the learned potential PET-OMat"}, "values": {"refractive_index_at_long_wavelengths": 2.0, "electronic_permittivity": 4.0, "refractive_index_at_589_nm": 2.07, "refractive_index_at_589_nm_by_polarisation": {"nearly perpendicular to the bc plane": 2.01, "along b": 2.09, "at 8° from c": 2.11}, "birefringence_at_long_wavelengths": 0.088, "birefringence_at_589_nm": 0.099, "abbe_number": 19, "onset_of_direct_absorption_at_1_per_μm_eV": 4.17, "onset_above_band_gap_eV": 0.21, "onset_of_direct_absorption_at_10_per_μm_eV": 4.7, "direct_absorption_at_589_nm_per_μm": 0, "efficiency_of_an_ideal_solar_cell_0.5_μm_thick_by_direct_absorption_percent": 0.0}, "ground_state": {"method": "r²SCAN+rVV10", "program": "dft", "energy_above_hull_meV_per_atom": 21, "magnetic_order": "none"}, "notes_on_the_results": {"notes": ["Every transition is moved up by 0.46 eV, which makes the least direct gap 4.10 eV, as in HSE06. The band gap in HSE06 is 3.96 eV, and without phonons nothing is absorbed between the two.", "The transition across r²SCAN+rVV10's least direct gap, at the zone-boundary point k = (0, 0, 0.5), is allowed: its Kane energy 2|p|²/m is 1.91 eV, as a mean over polarisations.", "Some polarisation reaches 1 per μm at 4.11 eV, and at 4.49 eV all of them do, a spread of 0.38 eV. The first polarisation lies perpendicular to the ab plane and the last along b, 90° apart.", "Up to 11 eV, the mean ε₂, smoothed by 0.1 eV, has peaks of 7.7 at 6.1 eV and 3.1 at 10.4 eV.", "Spin–orbit coupling, which is left out, narrows the least direct gap by 0.63 eV, and may move the onsets by as much."]}, "run_times": {"this_property": ["HSE06 single point with band energies (6 atoms, 36 k-points, bands at 3 k-points): 10 s on 16 vCPUs (AMD EPYC).", "r²SCAN+rVV10 single point with independent-particle optics (6 atoms, 96 k-points, 48-point k-mesh for the optics, 67 bands, k·p interpolation between the k-points): 24 s on 4 vCPUs (AMD EPYC).", "r²SCAN+rVV10 single point with independent-particle optics (6 atoms, 96 k-points, 1 k-point for the optics, 22 empty bands): 18 s on 4 vCPUs (Intel Xeon).", "Together these used 5.5 vCPU-minutes."]}}